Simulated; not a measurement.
{"material": "amorphous SiO₂/largely crystalline HfO₂ with an oxide layer of Mo, at 10.9×10¹⁴ cations/cm²", "family": "thinner and thicker dipole layers between amorphous silica and largely crystalline hafnia", "design": {"dopant": "Mo", "codopant": null, "share": 50, "cations": 12}, "added_cations_1e14_per_cm2": {"Mo": 10.88}, "method": "Learned potentials made this structure. NEP89 quenched the two films, and PET-MAD relaxed them, and then, with every mass set to 25 u, melted the middle of the stack at 5000 K, held it at 3200 K for 4.5 ps, cooled it to 1400 K in 9 ps and then to 100 K, and relaxed it. r²SCAN at 500 eV (PAW, Γ point, dipole correction) then relaxed it for up to 12 steps, towards 0.12 eV/Å. Atoms tagged 0 stayed where the potentials put them, and those tagged 2 moved as one body. The undoped stacks' and crystalline oxides' values were calculated beforehand in the DFT code, with the same PAW files. A threshold shift is the vacuum step of a blank, which is the same stack with a layer of HfO₂, less this stack's. The blank's layer has as many cations as this one. What HSE06 adds to the blank is taken from a blank with eight. No cell was tested for whether bonds still join the silica to the hafnia.", "check_against_measurements": "At this dose the method failed its check. With La, Al and Y, mean shifts from the blank were 0.37 V off, where predicting no shift gives 0.29, though the three came out in the measured order. From the stack with no layer, which wasn't the check's zero, they were 0.20 V off. The measured values were interpolated or scaled from other doses, and the other elements and quantities are unchecked at this one. No measured shift was compared for Mo.", "limits": "There is no silicon channel, gate metal or fixed charge, and the layer was put at the interface by hand. The potentials have no explicit long-range electrostatics. PET-MAD's energies favour large dipoles more than r²SCAN's do, so it probably exaggerates differences between layers. The slab's free faces can set its gap. The melt's height is fixed by an assumed volume for each oxide, which the added thickness mostly repeats.", "note": "This is one small glass. Its step scatters from glass to glass by 0.6 to 1.2 V, depending on the layer, so only the mean of many is a prediction. A state's shares are as the DFT code divides it among the atoms, and another division would give other shares.", "zero_of_the_shifts": "The blank only adds HfO₂ to HfO₂, which should shift nothing, yet its vacuum step lies 0.41 ± 0.05 V from that of the stack with no layer, for an unknown cause. So the zero of these shifts is unsure by about that much, and those from the blank were mostly more negative than the measured ones.", "threshold_shift_of_all_cells_V": {"mean": -0.455, "standard_error": 0.092, "cells": 126, "mean_from_the_stack_with_no_layer": -0.041}, "r2SCAN": {"vacuum_step_hafnia_less_silica_eV": -0.519, "slab_gap_eV": 1.563, "highest_filled_state_shares": {"O": 0.95, "Si": 0.0, "Hf": 0.05, "Mo": 0.0}, "lowest_empty_state_shares": {"O": 0.36, "Si": 0.02, "Hf": 0.0, "Mo": 0.62}, "threshold_shift_V": -0.918, "largest_force_left_eV_per_angstrom": 0.112, "dopants": {"Mo": {"effective_coordination_number": 3.91, "oxygen_bond_angstrom": 1.784, "share_of_its_oxygens_on_Si": 0.23, "share_of_its_oxygens_on_Hf": 0.19}}, "Si_O_Si_bridges": 43, "oxygens_on_one_Si": 10, "O_O_bonds": 0}, "structure_from_the_learned_potentials": {"cell_angstrom": [10.5, 10.5, 33.0], "elements": "O O O O Si O Si O O O O O Si O O Si Si Si O Si Si O O O Si O Si O O Si O O O Si O O O O O Si Si O O Si O O O O O Si Si O O O O O O Si Si O Si O O O Si Si O O Si O O Si O Hf Hf O O O O O O O O O O O O Hf O O Hf Hf O O O Hf Hf O O Hf O Hf Hf O Hf Hf Hf Hf O O Hf O Hf O O O O O O O O O O Hf O O O O Hf Hf Hf Hf O O O O Hf O Hf O O Hf O O O O O Mo O O Mo O Mo Mo Mo O O O O O Mo O O O Mo Mo O O O Mo O O O O O Mo O O O O O O O O Mo O O O O O Mo O", "tags": "010011110010000101000110111100010010000011101100100010111111000110101101212112222211122112221222111211121121112222121111211121222112122222212111111111111111111111111111111111111111111111111111", "positions_angstrom": [[7.958, 3.794, 7.708], [6.281, 8.548, 10.019], [5.118, 6.359, 5.408], [9.864, 5.05, 6.157], [2.87, 9.718, 9.618], [0.798, 2.923, 9.841], [3.267, 5.202, 12.296], [0.001, 9.905, 14.148], [9.252, 0.925, 7.86], [0.346, 1.408, 5.727], [4.36, 4.274, 11.573], [6.62, 9.999, 7.722], [1.799, 3.466, 8.671], [5.679, 4.941, 7.497], [5.818, 0.955, 5.549], [0.759, 8.487, 14.293], [1.825, 1.175, 6.404], [6.605, 8.851, 11.569], [1.164, 7.209, 6.615], [4.845, 2.131, 6.1], [5.746, 4.946, 5.864], [6.092, 3.832, 9.735], [5.01, 1.802, 10.623], [1.703, 10.051, 6.41], [0.809, 1.419, 10.49], [0.803, 4.334, 20.226], [8.124, 7.2, 12.087], [0.963, 1.774, 14.724], [5.318, 7.782, 7.738], [0.31, 5.913, 7.189], [3.46, 8.271, 6.063], [3.318, 3.596, 9.313], [8.858, 8.914, 8.889], [5.643, 9.071, 8.671], [2.811, 8.777, 10.947], [2.117, 8.838, 8.488], [7.311, 4.863, 5.4], [4.976, 3.59, 5.348], [1.847, 2.175, 7.692], [2.095, 8.552, 6.89], [9.541, 7.517, 9.513], [2.083, 8.642, 15.188], [8.7, 6.506, 13.404], [9.296, 1.217, 6.23], [4.222, 8.987, 17.491], [10.024, 0.484, 10.226], [4.357, 10.012, 8.989], [9.771, 6.56, 8.214], [8.638, 6.685, 10.621], [6.4, 3.652, 8.181], [5.002, 7.804, 6.138], [8.697, 2.614, 5.654], [0.458, 7.732, 10.296], [8.28, 0.032, 5.681], [7.452, 0.633, 9.9], [9.247, 10.072, 18.735], [2.452, 6.218, 11.339], [8.839, 0.065, 9.188], [6.409, 1.104, 11.076], [1.111, 7.916, 12.83], [6.719, 10.214, 6.085], [3.318, 1.574, 5.826], [5.481, 2.404, 7.61], [0.87, 1.731, 12.089], [10.262, 0.721, 15.056], [8.514, 4.124, 6.212], [2.133, 0.61, 9.984], [6.064, 8.851, 5.46], [4.621, 3.353, 10.278], [7.25, 2.1, 12.033], [1.253, 4.799, 7.922], [1.688, 7.66, 11.344], [6.264, 2.427, 25.828], [8.686, 9.454, 23.506], [7.728, 2.424, 27.221], [10.14, 0.687, 23.972], [10.123, 4.227, 23.979], [1.01, 5.927, 25.832], [1.011, 9.431, 25.828], [1.013, 2.43, 25.838], [8.986, 9.44, 25.631], [3.774, 7.681, 27.587], [7.136, 5.953, 22.095], [2.982, 3.642, 17.359], [10.078, 2.417, 22.059], [6.581, 4.172, 27.65], [3.738, 9.441, 25.632], [0.841, 0.711, 22.227], [0.546, 2.907, 18.08], [3.773, 4.179, 27.598], [5.15, 7.675, 26.122], [7.733, 5.924, 27.22], [7.582, 4.168, 23.814], [1.336, 7.68, 27.64], [8.989, 2.428, 25.639], [5.144, 0.677, 26.12], [6.096, 4.128, 22.33], [2.323, 1.048, 17.588], [7.613, 0.705, 23.78], [10.395, 0.68, 26.123], [4.886, 0.628, 23.956], [6.12, 7.679, 22.349], [3.44, 9.488, 23.501], [6.586, 7.675, 27.646], [3.353, 5.94, 23.522], [6.16, 0.788, 22.315], [7.733, 9.429, 27.217], [3.46, 2.414, 23.522], [5.096, 1.923, 17.081], [2.362, 7.764, 23.771], [2.483, 5.927, 27.217], [6.26, 9.426, 25.832], [2.481, 2.428, 27.226], [9.02, 4.179, 27.594], [2.323, 0.681, 23.746], [1.329, 0.677, 27.649], [4.826, 2.434, 22.091], [5.29, 7.674, 20.26], [2.357, 4.146, 23.809], [7.311, 2.465, 21.995], [9.02, 0.676, 27.595], [7.606, 7.687, 23.824], [4.866, 4.223, 23.982], [8.618, 5.909, 23.557], [6.578, 0.677, 27.646], [8.449, 7.758, 16.952], [3.771, 0.68, 27.594], [1.332, 4.181, 27.652], [10.398, 7.68, 26.118], [8.725, 2.432, 23.523], [0.902, 7.868, 22.271], [10.397, 4.176, 26.126], [10.128, 7.572, 23.859], [8.988, 5.93, 25.634], [9.025, 7.681, 27.588], [3.74, 5.925, 25.634], [2.482, 9.432, 27.216], [3.738, 2.432, 25.64], [5.145, 4.173, 26.125], [1.744, 5.962, 22.17], [6.262, 5.923, 25.835], [0.901, 4.046, 22.368], [4.874, 7.721, 23.93], [4.608, 5.902, 21.944], [0.813, 5.66, 18.0], [5.078, 8.484, 14.776], [2.151, 4.143, 12.883], [8.188, 2.747, 13.504], [6.466, 9.356, 18.46], [5.448, 6.088, 18.154], [4.955, 9.577, 19.856], [5.873, 4.41, 20.205], [4.935, 6.124, 15.117], [3.527, 1.967, 16.51], [8.639, 6.64, 15.35], [5.962, 10.278, 11.935], [3.374, 10.035, 19.603], [3.344, 1.403, 12.757], [6.789, 6.571, 15.269], [0.766, 0.722, 20.004], [4.866, 5.77, 19.712], [10.297, 7.489, 15.121], [8.236, 8.861, 11.898], [4.026, 6.005, 13.478], [1.624, 4.188, 18.438], [8.123, 8.734, 18.487], [0.34, 7.42, 20.176], [3.204, 5.146, 19.5], [3.699, 0.296, 15.476], [2.117, 2.356, 13.366], [10.293, 0.45, 16.621], [7.192, 9.428, 22.047], [4.731, 9.508, 21.858], [9.476, 3.706, 12.991], [9.668, 5.532, 21.757], [3.803, 9.024, 15.824], [5.013, 4.561, 15.672], [3.288, 2.791, 14.894], [10.042, 9.486, 22.04], [8.819, 5.491, 18.957], [6.454, 7.346, 12.235], [2.077, 2.426, 21.971], [3.722, 6.807, 16.159], [2.055, 9.472, 21.943], [10.105, 5.814, 19.991], [7.129, 3.752, 14.342], [8.183, 7.761, 19.88], [1.238, 9.144, 18.234], [5.804, 0.581, 20.205], [9.092, 5.146, 15.901], [0.718, 0.223, 18.314], [8.842, 1.382, 14.606]]}, "structure_after_r2SCAN": {"cell_angstrom": [10.5, 10.5, 33.0], "elements": "O O O O Si O Si O O O O O Si O O Si Si Si O Si Si O O O Si O Si O O Si O O O Si O O O O O Si Si O O Si O O O O O Si Si O O O O O O Si Si O Si O O O Si Si O O Si O O Si O Hf Hf O O O O O O O O O O O O Hf O O Hf Hf O O O Hf Hf O O Hf O Hf Hf O Hf Hf Hf Hf O O Hf O Hf O O O O O O O O O O Hf O O O O Hf Hf Hf Hf O O O O Hf O Hf O O Hf O O O O O Mo O O Mo O Mo Mo Mo O O O O O Mo O O O Mo Mo O O O Mo O O O O O Mo O O O O O O O O Mo O O O O O Mo O", "tags": "010011110010000101000110111100010010000011101100100010111111000110101101212112222211122112221222111211121121112222121111211121222112122222212111111111111111111111111111111111111111111111111111", "positions_angstrom": [[7.958, 3.794, 7.708], [6.281, 8.536, 10.01], [5.118, 6.359, 5.408], [9.864, 5.05, 6.157], [2.871, 9.709, 9.627], [0.82, 2.92, 9.855], [3.242, 5.195, 12.321], [-0.192, 9.954, 14.299], [9.252, 0.925, 7.86], [0.346, 1.408, 5.727], [4.32, 4.313, 11.517], [6.62, 9.999, 7.722], [1.799, 3.466, 8.671], [5.679, 4.941, 7.497], [5.818, 0.955, 5.549], [0.68, 8.588, 14.344], [1.825, 1.175, 6.404], [6.597, 8.858, 11.558], [1.164, 7.209, 6.615], [4.845, 2.131, 6.1], [5.746, 4.946, 5.864], [6.095, 3.839, 9.732], [4.99, 1.819, 10.6], [1.703, 10.051, 6.41], [0.825, 1.421, 10.518], [0.655, 4.516, 20.29], [8.128, 7.235, 12.111], [1.113, 1.676, 14.765], [5.318, 7.782, 7.738], [0.31, 5.913, 7.189], [3.46, 8.271, 6.063], [3.326, 3.609, 9.269], [8.858, 8.914, 8.889], [5.643, 9.071, 8.671], [2.802, 8.769, 10.955], [2.117, 8.838, 8.488], [7.311, 4.863, 5.4], [4.976, 3.59, 5.348], [1.847, 2.175, 7.692], [2.095, 8.552, 6.89], [9.539, 7.518, 9.524], [2.033, 8.847, 15.171], [8.721, 6.596, 13.44], [9.296, 1.217, 6.23], [4.059, 8.795, 17.534], [10.019, 0.513, 10.243], [4.357, 10.012, 8.989], [9.771, 6.56, 8.214], [8.641, 6.704, 10.644], [6.4, 3.652, 8.181], [5.002, 7.804, 6.138], [8.697, 2.614, 5.654], [0.45, 7.752, 10.31], [8.28, 0.032, 5.681], [7.443, 0.63, 9.894], [9.113, 10.216, 18.719], [2.364, 6.242, 11.46], [8.842, 0.069, 9.198], [6.38, 1.101, 11.056], [1.032, 8.086, 12.848], [6.719, 10.214, 6.085], [3.318, 1.574, 5.826], [5.481, 2.404, 7.61], [0.947, 1.718, 12.116], [10.233, 0.861, 15.094], [8.514, 4.124, 6.212], [2.129, 0.599, 9.981], [6.064, 8.851, 5.46], [4.613, 3.37, 10.252], [7.207, 2.085, 12.028], [1.253, 4.799, 7.922], [1.644, 7.706, 11.402], [6.054, 2.55, 25.928], [8.504, 9.562, 23.603], [7.519, 2.548, 27.32], [9.938, 0.81, 24.058], [9.922, 4.354, 24.056], [0.801, 6.051, 25.931], [0.802, 9.555, 25.927], [0.804, 2.554, 25.937], [8.777, 9.564, 25.73], [3.565, 7.804, 27.686], [6.94, 6.076, 22.206], [2.796, 3.779, 17.23], [9.894, 2.541, 22.143], [6.371, 4.296, 27.75], [3.528, 9.565, 25.731], [0.658, 0.829, 22.335], [0.548, 2.932, 18.3], [3.564, 4.302, 27.697], [4.941, 7.799, 26.221], [7.524, 6.047, 27.319], [7.378, 4.288, 23.925], [1.126, 7.803, 27.739], [8.78, 2.551, 25.738], [4.935, 0.801, 26.22], [5.912, 4.246, 22.45], [2.248, 1.212, 17.63], [7.421, 0.818, 23.878], [10.185, 0.804, 26.222], [4.682, 0.741, 24.043], [5.933, 7.794, 22.48], [3.242, 9.607, 23.604], [6.377, 7.798, 27.746], [3.153, 6.061, 23.619], [5.991, 0.91, 22.432], [7.524, 9.552, 27.316], [3.267, 2.533, 23.618], [4.964, 2.146, 17.375], [2.147, 7.894, 23.865], [2.274, 6.051, 27.316], [6.051, 9.55, 25.931], [2.272, 2.552, 27.325], [8.811, 4.302, 27.694], [2.12, 0.801, 23.846], [1.12, 0.801, 27.749], [4.648, 2.552, 22.19], [5.189, 7.752, 20.335], [2.151, 4.26, 23.898], [7.132, 2.587, 22.106], [8.811, 0.8, 27.695], [7.391, 7.811, 23.947], [4.656, 4.357, 24.072], [8.416, 6.035, 23.676], [6.368, 0.801, 27.745], [8.405, 7.899, 16.964], [3.562, 0.804, 27.693], [1.123, 4.305, 27.751], [10.189, 7.804, 26.218], [8.545, 2.558, 23.621], [0.721, 7.994, 22.354], [10.188, 4.3, 26.225], [9.918, 7.7, 23.937], [8.778, 6.053, 25.734], [8.816, 7.805, 27.687], [3.531, 6.048, 25.734], [2.272, 9.555, 27.315], [3.528, 2.556, 25.739], [4.936, 4.297, 26.225], [1.556, 6.082, 22.272], [6.052, 6.046, 25.934], [0.72, 4.166, 22.452], [4.653, 7.827, 24.028], [4.4, 6.013, 22.011], [0.719, 5.688, 17.896], [5.029, 8.46, 14.855], [2.198, 4.085, 12.929], [8.227, 2.935, 13.323], [6.336, 9.448, 18.521], [5.284, 6.168, 18.24], [4.902, 9.676, 19.986], [5.762, 4.541, 20.295], [4.912, 6.18, 15.122], [3.49, 2.094, 16.596], [8.617, 6.73, 15.405], [5.919, 10.273, 11.9], [3.362, 10.144, 19.565], [3.428, 1.299, 12.78], [6.79, 6.678, 15.262], [0.632, 0.797, 20.073], [4.725, 5.858, 19.806], [10.326, 7.499, 15.169], [8.222, 8.895, 11.887], [4.069, 5.975, 13.462], [1.562, 4.32, 18.472], [8.02, 8.855, 18.508], [0.268, 7.518, 20.221], [3.075, 5.138, 19.547], [3.841, 0.345, 15.705], [2.232, 2.284, 13.4], [10.15, 0.765, 16.678], [7.018, 9.527, 22.137], [4.554, 9.59, 21.947], [9.459, 3.84, 12.618], [9.446, 5.698, 21.851], [3.749, 9.056, 15.887], [5.104, 4.635, 15.718], [3.427, 2.767, 14.88], [9.863, 9.607, 22.128], [8.771, 5.596, 18.967], [6.457, 7.365, 12.241], [1.895, 2.541, 22.056], [3.584, 6.76, 16.061], [1.888, 9.596, 22.024], [9.956, 5.939, 20.117], [7.2, 4.029, 14.087], [8.142, 7.879, 19.893], [1.122, 9.38, 18.176], [5.726, 0.69, 20.322], [9.009, 5.226, 15.979], [0.599, 0.454, 18.353], [8.96, 1.687, 14.508]]}, "run_times": ["melt and quench of 2 cells with the learned potential PET-MAD, 64 runs (192 atoms): 2,609 to 7,186 s each on 4 vCPUs (AMD EPYC, Intel Xeon).", "r²SCAN relaxation, 127 runs (192 atoms): 134 to 1,825 s each on 16 vCPUs (AMD EPYC, Intel Xeon).", "HSE06 single point, 4 runs (192 atoms): 673 to 874 s each on 16 vCPUs (AMD EPYC)."]}